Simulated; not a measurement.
{"material": "amorphous SiO₂/largely crystalline HfO₂ with an oxide layer of 75% Ca and 25% In", "family": "dipole layers between amorphous silica and largely crystalline hafnia", "design": {"dopant": "In", "codopant": "Ca", "share": 75}, "added_cations_1e14_per_cm2": {"Ca": 5.44, "In": 1.81}, "method": "Learned potentials made this structure. NEP89 quenched the two films, and PET-MAD relaxed them, and then, with every mass set to 25 u, melted the middle of the stack at 5000 K, held it at 3200 K for 4.5 ps, cooled it to 1400 K in 9 ps and then to 100 K, and relaxed it. r²SCAN at 500 eV (PAW, Γ point, dipole correction) then relaxed it for up to 12 steps, towards 0.12 eV/Å. Atoms tagged 0 stayed where the potentials put them, and those tagged 2 moved as one body. The undoped stacks' and crystalline oxides' values were calculated beforehand in the DFT code, with the same PAW files. A threshold shift is the vacuum step of a blank, which is the same stack with a layer of HfO₂, less this stack's.", "check_against_measurements": "This method missed its check: for six elements, differences between mean shifts were 0.32 V off, where 0.25 was allowed and predicting no change gives 0.44. That supports a large change's direction, and not its size. The other quantities are unchecked. No measured shift was compared for Ca. No measured shift was compared for In.", "limits": "There is no silicon channel, gate metal or fixed charge, and the layer was put at the interface by hand. The potentials have no explicit long-range electrostatics. PET-MAD's energies favour large dipoles more than r²SCAN's do, so it probably exaggerates differences between layers. The slab's free faces can set its gap. The melt's height is fixed by an assumed volume for each oxide, which the added thickness mostly repeats.", "note": "This is one small glass. Its step scatters from glass to glass by 0.6 to 1.2 V, depending on the layer, so only the mean of many is a prediction. A state's shares are as the DFT code divides it among the atoms, and another division would give other shares.", "zero_of_the_shifts": "The blank only adds HfO₂ to HfO₂, which should shift nothing, yet its vacuum step lies 0.26 ± 0.05 V from that of the stack with no layer, for an unknown cause. So the zero of these shifts is unsure by about that much, and those from the blank were mostly more negative than the measured ones.", "threshold_shift_of_all_cells_V": {"mean": -0.703, "standard_error": 0.071, "cells": 127, "mean_from_the_stack_with_no_layer": -0.442}, "r2SCAN": {"vacuum_step_hafnia_less_silica_eV": -0.242, "slab_gap_eV": 3.613, "highest_filled_state_shares": {"Si": 0.0, "O": 0.95, "Hf": 0.03, "Ca": 0.01, "In": 0.01}, "lowest_empty_state_shares": {"Si": 0.08, "O": 0.59, "Hf": 0.05, "Ca": 0.04, "In": 0.24}, "threshold_shift_V": -1.84, "largest_force_left_eV_per_angstrom": 0.315, "dopants": {"Ca": {"effective_coordination_number": 4.99, "oxygen_bond_angstrom": 2.364, "share_of_its_oxygens_on_Si": 0.62, "share_of_its_oxygens_on_Hf": 0.59}, "In": {"effective_coordination_number": 4.29, "oxygen_bond_angstrom": 2.106, "share_of_its_oxygens_on_Si": 0.38, "share_of_its_oxygens_on_Hf": 0.62}}, "Si_O_Si_bridges": 39, "oxygens_on_one_Si": 18, "O_O_bonds": 0}, "structure_from_the_learned_potentials": {"cell_angstrom": [10.5, 10.5, 29.0], "elements": "Si Si Si O O Si O Si O O O O O Si O Si O Si O O O Si O O Si O O O O O Si Si Si O Si Si O Si O O O O Si O Si O O O O O Si Si O O O Si Si O O O Si O O Si O O O O O O O O Hf O O O Hf O O O O O O O O O O O Hf Hf O O O O Hf O Hf Hf Hf Hf Hf O O O O Hf O Hf O Hf Hf O O O O Hf O O Hf O Hf Hf Hf O O Hf Hf O Hf Hf O O O O Hf O O O O O O O O O Ca O Ca O Ca In O O O Ca Ca O O O O Ca In", "tags": "10000010011110101010001000001111110011000001101000111111111011110110100012221221221222211111122111212121121212221121112221122111221221211122122111111111111111111", "positions_angstrom": [[4.385, 9.072, 15.441], [4.351, 6.326, 9.023], [2.448, 8.462, 8.174], [2.838, 4.144, 6.334], [7.627, 9.33, 5.476], [5.653, 1.527, 7.923], [4.968, 0.926, 9.272], [7.677, 0.293, 6.17], [6.146, 0.677, 6.604], [2.487, 4.297, 10.601], [9.554, 4.026, 17.152], [3.885, 6.476, 10.537], [3.263, 9.572, 16.53], [7.079, 5.138, 6.276], [10.442, 0.174, 11.592], [1.261, 4.443, 6.584], [2.429, 1.911, 9.232], [0.442, 7.311, 6.524], [7.975, 9.336, 11.472], [1.574, 8.473, 6.79], [0.241, 3.421, 5.782], [9.214, 2.897, 6.099], [9.353, 2.457, 12.591], [8.537, 1.519, 5.44], [8.112, 7.9, 6.106], [5.745, 7.101, 8.864], [7.882, 7.853, 7.727], [10.353, 6.924, 7.975], [0.451, 2.81, 10.661], [3.206, 4.988, 15.091], [0.076, 7.538, 9.47], [9.206, 10.084, 10.653], [9.393, 2.776, 16.176], [0.14, 6.519, 10.653], [7.291, 6.694, 8.716], [4.309, 4.074, 7.012], [8.823, 7.008, 12.615], [9.81, 7.007, 13.938], [3.362, 9.729, 8.522], [4.557, 2.524, 7.325], [8.149, 4.062, 5.715], [8.451, 0.153, 7.588], [8.473, 1.536, 8.457], [9.688, 8.908, 9.691], [3.4, 0.531, 9.574], [7.405, 5.312, 7.868], [1.535, 8.328, 9.512], [3.285, 7.091, 8.088], [7.002, 2.208, 8.526], [9.685, 7.836, 5.672], [7.708, 7.687, 11.627], [0.192, 1.774, 11.965], [7.909, 6.81, 10.218], [2.368, 6.29, 12.527], [1.357, 1.802, 13.101], [1.263, 1.514, 14.748], [7.92, 2.792, 13.39], [8.787, 0.982, 9.946], [0.286, 2.7, 15.32], [4.376, 4.826, 8.447], [3.316, 5.364, 11.593], [4.546, 4.696, 12.369], [4.901, 10.331, 14.523], [1.64, 3.357, 9.575], [0.984, 4.418, 8.203], [3.29, 10.485, 11.083], [8.229, 2.734, 15.019], [9.368, 2.627, 7.697], [7.653, 4.305, 12.876], [7.318, 6.586, 5.542], [1.026, 5.926, 5.946], [5.529, 4.662, 6.087], [1.391, 9.453, 19.514], [3.749, 6.422, 21.738], [6.236, 1.176, 23.497], [3.749, 9.922, 21.74], [5.868, 2.663, 18.86], [6.279, 6.422, 21.54], [1.032, 6.418, 21.561], [5.206, 4.709, 19.873], [6.235, 4.673, 23.494], [3.437, 1.168, 23.558], [7.366, 8.913, 18.727], [8.676, 8.17, 23.56], [0.991, 4.669, 23.517], [6.236, 8.178, 23.49], [9.006, 2.915, 21.746], [8.959, 7.448, 15.24], [5.831, 9.977, 19.362], [0.041, 8.915, 15.937], [4.871, 8.225, 19.9], [2.45, 0.644, 19.139], [9.095, 1.559, 17.228], [6.278, 9.929, 21.536], [2.288, 6.419, 23.141], [3.373, 5.714, 17.51], [3.818, 6.37, 19.262], [9.491, 2.977, 19.017], [10.123, 1.167, 22.04], [2.444, 2.956, 19.774], [7.529, 9.92, 23.125], [2.265, 7.739, 19.269], [1.033, 9.92, 21.56], [0.985, 2.947, 18.504], [2.536, 4.877, 19.876], [2.288, 2.918, 23.14], [1.087, 7.218, 16.236], [10.12, 4.667, 22.043], [7.55, 3.839, 19.14], [7.529, 6.42, 23.127], [2.288, 9.919, 23.141], [9.005, 9.918, 21.744], [10.087, 8.541, 19.864], [4.89, 1.242, 20.021], [6.28, 2.918, 21.538], [7.391, 7.572, 16.792], [2.582, 1.811, 15.655], [8.647, 9.354, 16.673], [7.528, 2.916, 23.126], [3.436, 8.169, 23.557], [4.867, 4.672, 22.021], [2.162, 6.547, 14.612], [7.169, 5.756, 19.495], [1.033, 2.913, 21.558], [3.751, 2.92, 21.742], [8.937, 10.243, 18.557], [3.302, 0.88, 17.356], [5.732, 8.557, 16.214], [4.866, 8.173, 22.019], [4.868, 1.172, 22.02], [3.607, 7.954, 14.508], [0.992, 8.171, 23.518], [8.675, 4.666, 23.558], [9.933, 4.651, 19.992], [10.122, 8.169, 22.043], [5.944, 6.392, 18.071], [9.985, 1.091, 19.861], [0.434, 9.766, 17.756], [0.992, 1.171, 23.518], [8.678, 1.166, 23.559], [6.443, 6.012, 15.337], [9.006, 6.419, 21.748], [3.435, 4.671, 23.556], [5.244, 0.555, 17.624], [6.478, 1.167, 15.715], [6.784, 1.685, 13.233], [5.325, 0.206, 12.412], [0.115, 5.612, 13.96], [1.902, 8.535, 11.874], [5.007, 5.013, 16.454], [3.709, 2.822, 18.203], [8.486, 6.557, 18.229], [5.927, 3.167, 16.898], [1.907, 3.981, 16.69], [0.279, 6.435, 18.968], [0.632, 0.071, 14.971], [0.492, 8.148, 13.788], [7.333, 1.038, 19.085], [6.277, 7.477, 12.283], [9.85, 4.904, 11.902], [6.075, 5.665, 13.344]]}, "structure_after_r2SCAN": {"cell_angstrom": [10.5, 10.5, 29.0], "elements": "Si Si Si O O Si O Si O O O O O Si O Si O Si O O O Si O O Si O O O O O Si Si Si O Si Si O Si O O O O Si O Si O O O O O Si Si O O O Si Si O O O Si O O Si O O O O O O O O Hf O O O Hf O O O O O O O O O O O Hf Hf O O O O Hf O Hf Hf Hf Hf Hf O O O O Hf O Hf O Hf Hf O O O O Hf O O Hf O Hf Hf Hf O O Hf Hf O Hf Hf O O O O Hf O O O O O O O O O Ca O Ca O Ca In O O O Ca Ca O O O O Ca In", "tags": "10000010011110101010001000001111110011000001101000111111111011110110100012221221221222211111122111212121121212221121112221122111221221211122122111111111111111111", "positions_angstrom": [[3.978, 9.432, 15.038], [4.351, 6.326, 9.023], [2.448, 8.462, 8.174], [2.838, 4.144, 6.334], [7.627, 9.33, 5.476], [5.653, 1.527, 7.923], [4.949, 0.915, 9.254], [7.677, 0.293, 6.17], [6.146, 0.677, 6.604], [2.315, 4.325, 10.609], [8.954, 4.228, 16.541], [3.848, 6.438, 10.53], [2.829, 9.92, 16.104], [7.079, 5.138, 6.276], [10.467, 0.176, 11.43], [1.261, 4.443, 6.584], [2.434, 1.965, 9.159], [0.442, 7.311, 6.524], [8.065, 9.282, 11.455], [1.574, 8.473, 6.79], [0.241, 3.421, 5.782], [9.214, 2.897, 6.099], [9.122, 2.455, 12.211], [8.537, 1.519, 5.44], [8.112, 7.9, 6.106], [5.745, 7.101, 8.864], [7.882, 7.853, 7.727], [10.353, 6.924, 7.975], [0.295, 2.799, 10.354], [2.746, 5.04, 14.911], [0.084, 7.546, 9.458], [9.22, 10.035, 10.574], [8.779, 2.93, 15.633], [0.075, 6.523, 10.622], [7.291, 6.694, 8.716], [4.309, 4.074, 7.012], [8.714, 6.836, 12.537], [9.628, 6.974, 13.895], [3.362, 9.729, 8.522], [4.557, 2.524, 7.325], [8.149, 4.062, 5.715], [8.451, 0.153, 7.588], [8.473, 1.536, 8.457], [9.681, 8.916, 9.554], [3.351, 0.571, 9.521], [7.405, 5.312, 7.868], [1.542, 8.316, 9.511], [3.285, 7.091, 8.088], [7.002, 2.208, 8.526], [9.685, 7.836, 5.672], [7.703, 7.663, 11.563], [0.004, 1.815, 11.65], [7.931, 6.813, 10.172], [2.189, 6.344, 12.498], [1.126, 2.081, 12.779], [0.826, 1.664, 14.346], [7.61, 2.826, 12.787], [8.731, 0.942, 9.926], [-0.325, 2.73, 14.82], [4.376, 4.826, 8.447], [3.144, 5.402, 11.608], [4.35, 4.685, 12.382], [4.506, 10.657, 14.103], [1.593, 3.388, 9.5], [0.984, 4.418, 8.203], [3.188, 10.52, 11.006], [7.677, 2.933, 14.441], [9.368, 2.627, 7.697], [7.444, 4.349, 12.275], [7.318, 6.586, 5.542], [1.026, 5.926, 5.946], [5.529, 4.662, 6.087], [0.863, 9.888, 18.979], [3.137, 6.78, 21.14], [5.624, 1.533, 22.899], [3.137, 10.279, 21.141], [5.342, 2.993, 18.389], [5.667, 6.78, 20.942], [0.42, 6.776, 20.963], [4.551, 5.062, 19.285], [5.624, 5.031, 22.896], [2.825, 1.526, 22.959], [6.854, 9.209, 18.216], [8.064, 8.527, 22.962], [0.379, 5.026, 22.919], [5.624, 8.536, 22.892], [8.394, 3.273, 21.147], [8.622, 7.564, 14.986], [5.345, 10.318, 18.803], [-0.407, 9.174, 15.562], [4.328, 8.587, 19.301], [1.897, 1.08, 18.68], [8.418, 1.78, 16.699], [5.666, 10.287, 20.938], [1.676, 6.777, 22.542], [3.133, 6.841, 16.554], [3.32, 6.896, 18.502], [8.908, 3.282, 18.48], [9.512, 1.524, 21.442], [1.84, 3.485, 19.127], [6.917, 10.278, 22.527], [1.767, 8.196, 18.769], [0.421, 10.278, 20.961], [0.402, 3.21, 17.914], [1.873, 5.408, 18.768], [1.676, 3.275, 22.542], [0.573, 7.494, 16.122], [9.509, 5.024, 21.445], [7.003, 4.173, 18.657], [6.917, 6.777, 22.529], [1.676, 10.277, 22.543], [8.393, 10.275, 21.145], [9.533, 8.946, 19.258], [4.328, 1.548, 19.437], [5.669, 3.276, 20.939], [6.939, 7.808, 16.341], [2.031, 2.092, 15.306], [8.19, 9.607, 16.178], [6.917, 3.274, 22.528], [2.824, 8.527, 22.958], [4.255, 5.029, 21.423], [1.977, 6.855, 14.713], [6.653, 6.085, 19.028], [0.421, 3.271, 20.96], [3.14, 3.278, 21.143], [8.412, 10.522, 18.064], [2.836, 1.252, 16.952], [5.31, 8.862, 15.762], [4.254, 8.531, 21.421], [4.256, 1.529, 21.422], [3.198, 8.36, 14.031], [0.38, 8.528, 22.919], [8.063, 5.024, 22.96], [9.427, 4.947, 19.4], [9.51, 8.527, 21.444], [5.477, 6.702, 17.59], [9.447, 1.433, 19.308], [-0.047, 10.235, 17.222], [0.38, 1.528, 22.919], [8.066, 1.523, 22.961], [6.117, 6.234, 14.988], [8.394, 6.776, 21.15], [2.823, 5.028, 22.957], [4.793, 0.927, 17.094], [6.002, 1.468, 15.234], [6.552, 1.673, 12.584], [5.263, 0.006, 12.048], [-0.035, 5.616, 14.078], [1.929, 8.644, 11.982], [4.552, 5.24, 15.978], [3.222, 3.203, 17.693], [8.001, 6.854, 17.824], [5.504, 3.456, 16.421], [0.972, 4.221, 16.012], [-0.162, 6.798, 18.468], [0.274, 0.178, 14.406], [0.271, 8.13, 13.644], [6.832, 1.349, 18.66], [6.212, 7.583, 12.098], [9.952, 4.894, 11.868], [5.997, 5.694, 13.025]]}, "run_times": ["melt and quench of 2 cells with the learned potential PET-MAD, 64 runs (161 atoms): 2,178 to 7,550 s each on 4 vCPUs (AMD EPYC, Intel Xeon).", "r²SCAN relaxation, 127 runs (161 atoms): 115 to 838 s each on 16 vCPUs (AMD EPYC, Intel Xeon).", "HSE06 single point, 4 runs (161 atoms): 594 to 730 s each on 16 vCPUs (AMD EPYC)."]}